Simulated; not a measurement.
{"formula": "AuSn5Te4", "space_group": "I4/mmm", "property": "relaxed structure and formation energy", "method": {"name": "r²SCAN+rVV10", "program": "our DFT code"}, "notes": ["A learned potential took the relaxation's first steps, and DFT finished it. No distortion of lower symmetry was looked for, except any that an order of spins or orbitals brings, so the crystal may be unstable against one.", "The values with spin–orbit coupling rest on a further run, with no atom moved. All the others leave it out. In our tests on six compounds, our DFT code and VASP differed by 0.01 eV per atom on average in the coupling's effect on the formation energy.", "The hull is built from a list of measured and predicted phases of these elements, in the same method. Most of those were relaxed by a learned potential and then loosely by DFT, which in a few left the potential's cell as it was.", "In our tests the cohesive energies of 22 transition metals missed by 0.4 eV per atom on average, and a compound carries its elements' errors in proportion.", "The states at the Fermi level are averaged over about 0.1 eV.", "A label such as Sn1 counts that element's sites, in the structure's order.", "The formation energy is relative to fcc Au, grey Sn and trigonal Te.", "Our list of phases has no other structure of this formula, so none was compared."], "structure": {"cell": {"a": 4.362, "c": 30.919}, "sites": [["Au", "2a", 0, 0, 0], ["Sn", "2b", 0, 0, 0.5], ["Sn", "4e", 0, 0, 0.0892], ["Sn", "4e", 0, 0, 0.2981], ["Te", "4e", 0, 0, 0.1975], ["Te", "4e", 0, 0, 0.3984]], "relaxed_in": "r²SCAN+rVV10", "before_relaxation": {"source": "a calculated one from the Alexandria database", "space_group": "I4/mmm", "cell": {"a": 4.43, "c": 31.287}, "sites": [["Au", "2a", 0, 0, 0], ["Sn", "2b", 0, 0, 0.5], ["Sn", "4e", 0, 0, 0.0909], ["Sn", "4e", 0, 0, 0.2985], ["Te", "4e", 0, 0, 0.1972], ["Te", "4e", 0, 0, 0.3989]]}}, "values": {"formation_energy_eV_per_atom": -0.191, "energy_above_hull_meV_per_atom": 63, "cohesive_energy_eV_per_atom": 3.31, "band_gap_eV": 0.0, "states_at_fermi_level_per_eV_per_atom": 0.28, "unenhanced_sommerfeld_coefficient_mJ_per_K2_per_mol_of_atoms": 0.66, "density_g_per_cm3": 7.35, "volume_Å3_per_atom": 29.41, "magnetic_order": "none", "formation_energy_with_spin_orbit_eV_per_atom": -0.18, "band_gap_with_spin_orbit_eV": 0.0, "states_at_fermi_level_with_spin_orbit_per_eV_per_atom": 0.29, "dimensions_of_bonding": 3, "is_polar": false, "nearest_neighbours_Å": {"Au–Sn": 2.76, "Sn–Te": 3.09}, "neighbours": {"Au": "6 Sn (2 at 2.76 and 4 at 3.08 Å) [octahedron, uneven bonds]", "Sn1": "4 Au at 3.08 Å and 2 Te at 3.14 Å", "Sn2": "1 Au at 2.76 Å and 5 Te (4 at 3.11 and 1 at 3.35 Å)", "Sn3": "6 Te (4 at 3.09, 1 at 3.10 and 1 at 3.11 Å) [SnTe₆ octahedron]", "Te1": "6 Sn (4 at 3.09, 1 at 3.11 and 1 at 3.35 Å)", "Te2": "6 Sn (1 at 3.10, 4 at 3.11 and 1 at 3.14 Å)"}, "lowest_mixture_of_other_formulas": [{"formula": "SnTe", "space_group": "Fm-3m", "share_of_atoms": 0.8, "formation_energy_eV_per_atom": -0.283, "structure_is_from": "the Materials Project"}, {"formula": "AuSn", "space_group": "P6_3/mmc", "share_of_atoms": 0.2, "formation_energy_eV_per_atom": -0.135, "structure_is_from": "the Materials Project"}], "energy_above_that_mixture_meV_per_atom": 63}, "notes_on_the_results": {"notes": ["Through its 2 Te, Sn1 shares corners with 10 Sn (Sn–Te–Sn 83 to 180°). Through its 5 Te, Sn2 shares edges with 8 Sn, and corners with 9 Sn (Sn–Te–Sn 83 to 180°). Through its 6 Te, Sn3 shares edges with 12 Sn, and corners with 6 Sn (Sn–Te–Sn 175 to 180°). That count leaves out Au.", "No lower state came from starting with parallel spins."], "on_the_method": {"known_error": "On compounds with a large volume per atom in our tests, it missed measured formation enthalpies by 0.06 eV per atom and volumes by 1.7% on average. Its competing phases and elements may have used any of our builds. Put on one zero, their energies agreed within 0.13 meV per atom in nine of ten, but about one magnetic run in fifty ended in another state."}}, "run_times": {"relaxation_and_ground_state": ["The learned potential PET-MAD, first guess at the structure, which DFT may not use (10 atoms): 11 s on 4 vCPUs (AMD EPYC).", "Our DFT code, r²SCAN+rVV10 single point, 5 runs (10 atoms): from 10 s (128 k-points, light settings) to 24 s (49 k-points, spin-polarised) on 4 vCPUs (AMD EPYC), summing to 97 s.", "Our DFT code, r²SCAN+rVV10 relaxation (10 atoms, 144 k-points, 5 steps): 12 s on 16 vCPUs (AMD EPYC).", "Our DFT code, r²SCAN+rVV10 single point with band energies (10 atoms, 243 k-points, bands at 91 k-points): 11 s on 16 vCPUs (AMD EPYC).", "Our DFT code, r²SCAN+rVV10 single point with density of states (10 atoms, 81 k-points, 648-point k-mesh for the density of states): 15 s on 16 vCPUs (AMD EPYC).", "Our DFT code, r²SCAN+rVV10+SOC single point with density of states (10 atoms, 81 k-points, 648-point k-mesh for the density of states): 21 s on 16 vCPUs (AMD EPYC).", "Together these used 23 vCPU-minutes."]}}